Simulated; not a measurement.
{"formula": "K2MgPuS4", "space_group": "P2/m", "property": "electric field gradients and quadrupole couplings", "method": {"name": "r²SCAN", "program": "dft", "known_error": "In our tests on 74 crystals, none a known magnet or with a U, 83 quadrupole couplings lay typically 10% from the measured ones, but small ones can be far off, and in four salts with nearly degenerate d orbitals Fe's Mössbauer splittings were mostly 1.6 to 3 times too large."}, "notes": ["The gradients are for atoms at rest. Vzz is the tensor's principal value of largest size. A coupling is the size of eQVzz/h, for the isotope's tabulated quadrupole moment Q (Stone, IAEA, INDC(NDS)-0833, 2021). A site's number counts its element's sites in the structure's order.", "Spin–orbit coupling is left out, which can move the gradients at and beside Pu. In our tests it moved some heavy elements' by next to nothing, and Bi's in Bi₂Se₃ by over half.", "The gradients are those of the magnetic state, whose order, uneven filling of the orbitals or slight distortion can give a site a gradient or an asymmetry that the structure's symmetry forbids. Where it makes a site's atoms differ, the largest is given. An NQR line leaves out the hyperfine field of that order, which would split it.", "The remaining notes are on the crystal's structure and ground state.", "A partly filled 5f shell has several states in r²SCAN, and a calculation can end in one that is up to 0.1 eV per atom above the lowest, with another gap and another ranking of the magnetic orders.", "r²SCAN puts the filled 5f levels of plutonium too high and the empty ones too low, so the real gap may be much wider than r²SCAN's.", "r²SCAN can choose the wrong magnetic order, or give one to a crystal that really has none."], "caution": "The crystal's structure or ground state is in some doubt; see the notes after the results.", "structure": {"cell": {"a": 6.736, "b": 4.037, "c": 7.64, "beta": 107.69}, "sites": [["K", "1a", 0, 0, 0], ["K", "1e", 0.5, 0.5, 0], ["Mg", "1f", 0, 0.5, 0.5], ["Pu", "1g", 0.5, 0, 0.5], ["S", "2m", 0.2327, 0, 0.6953], ["S", "2n", 0.2642, 0.5, 0.3008]], "relaxed_in": "r²SCAN", "starting_structure": "a calculated one from the Alexandria database"}, "values": {"sites": {"K1": {"Vzz_1e21_V_per_m2": -2.29, "asymmetry": 0.07, "isotope": "39K", "quadrupole_coupling_size_MHz": 3.34, "highest_NQR_line_MHz": 1.67}, "K2": {"Vzz_1e21_V_per_m2": -2.24, "asymmetry": 0.3, "isotope": "39K", "quadrupole_coupling_size_MHz": 3.26, "highest_NQR_line_MHz": 1.65}, "Mg": {"Vzz_1e21_V_per_m2": 0.28, "asymmetry": 0.36, "Vzz_axis": "at 76° to its shortest bond (to S)", "isotope": "25Mg", "quadrupole_coupling_size_MHz": 1.34, "highest_NQR_line_MHz": 0.392}, "Pu": {"Vzz_1e21_V_per_m2": null}, "S1": {"Vzz_1e21_V_per_m2": 1.84, "asymmetry": 0.31, "isotope": "33S", "quadrupole_coupling_size_MHz": 3.09, "highest_NQR_line_MHz": 1.57}, "S2": {"Vzz_1e21_V_per_m2": 0.85, "asymmetry": 0.05, "isotope": "33S", "quadrupole_coupling_size_MHz": 1.43, "highest_NQR_line_MHz": 0.714}}}, "ground_state": {"method": "r²SCAN", "program": "dft", "energy_above_hull_meV_per_atom": 27, "magnetic_order": "ferromagnetic", "kind_of_order_is_decided_in_this_method": false}, "notes_on_the_results": {"notes": ["In 10²¹ V/m², Vzz comes out as +17.8 (asymmetry 0.24) at Pu. That isn't given as a value, since the f shell may be partly filled, and this calculation can't be relied on for which of its orbitals are filled.", "The remaining notes are on the crystal's structure and ground state.", "The ground state's moments on plutonium are the spins alone, without the orbital moments that spin–orbit coupling brings. The real moments on plutonium, and their order, may be quite different, or they may vanish.", "The magnetic order is undecided, since the lowest states are too close to rank with confidence."]}, "run_times": {"this_property": ["r²SCAN single point with electric field gradients (8 atoms, 200 k-points, spin-polarised): 20 s on 16 vCPUs (Intel Xeon)."]}}